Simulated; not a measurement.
{"formula": "Li8TaNb7O24", "space_group": "R3", "property": "relaxed structure and formation energy", "method": {"name": "r²SCAN", "program": "dft", "known_error": "On oxides and halides in our tests, it missed measured formation enthalpies by 0.07 eV per atom and volumes by 1% on average. Its competing phases and elements may have used one too. Put on one zero, their energies agreed within 0.13 meV per atom in nine of ten, but about one magnetic run in fifty ended in another state."}, "notes": ["A learned potential took the relaxation's first steps, and DFT finished it. No distortion of lower symmetry was looked for, except any that an order of spins or orbitals brings, so the crystal may be unstable against one.", "The values with spin–orbit coupling rest on a further run, with no atom moved. All the others leave it out.", "The hull is built from a list of measured and predicted phases of these elements, in the same method. Most of those were relaxed by a learned potential and then loosely by DFT, which in a few left the potential's cell as it was.", "In our tests the cohesive energies of 22 transition metals missed by 0.4 eV per atom on average, and a compound carries its elements' errors in proportion.", "A label such as Li1 counts that element's sites, in the structure's order.", "The formation energy is relative to bcc Li, bcc Ta, bcc Nb and O₂ molecules.", "Our list of phases has no other structure of this formula, so none was compared.", "In a wide-gap oxide of Ti, V, Nb, Ta, Mo or W, the gap in r²SCAN is typically 0 to 15% below the measured edge of absorption, by our tests."], "caution": "Some of these results are doubtful; see the notes after them.", "structure": {"cell": {"a": 10.274, "c": 13.874}, "sites": [["Li", "3a", 0, 0, 0], ["Li", "3a", 0, 0, 0.4978], ["Li", "9b", 0.0001, 0.4999, 0.4984], ["Li", "9b", 0.1666, 0.8326, 0.3323], ["Ta", "3a", 0, 0, 0.7836], ["Nb", "3a", 0, 0, 0.2802], ["Nb", "9b", 0.0021, 0.5017, 0.281], ["Nb", "9b", 0.1666, 0.8334, 0.1135], ["O", "9b", 0.0222, 0.1717, 0.2171], ["O", "9b", 0.022, 0.3508, 0.7168], ["O", "9b", 0.0225, 0.6721, 0.2174], ["O", "9b", 0.0237, 0.8515, 0.7173], ["O", "9b", 0.1494, 0.4777, 0.217], ["O", "9b", 0.1497, 0.6719, 0.7173], ["O", "9b", 0.1616, 0.0185, 0.8834], ["O", "9b", 0.1615, 0.1445, 0.3839]], "relaxed_in": "r²SCAN", "before_relaxation": {"source": "an ordered model of a disordered alloy, made by putting other elements into a structure from the Materials Project or the Crystallography Open Database and relaxing it with the learned potential PET-OMat", "space_group": "R3", "cell": {"a": 10.412, "c": 14.088}, "sites": [["Li", "3a", 0, 0, 0], ["Li", "3a", 0, 0, 0.4963], ["Li", "9b", 0.0006, 0.5002, 0.4977], ["Li", "9b", 0.1666, 0.8318, 0.3323], ["Ta", "3a", 0, 0, 0.7816], ["Nb", "3a", 0, 0, 0.2775], ["Nb", "9b", 0.0021, 0.5016, 0.2788], ["Nb", "9b", 0.1666, 0.8332, 0.1112], ["O", "9b", 0.0212, 0.1714, 0.2145], ["O", "9b", 0.0212, 0.3503, 0.7144], ["O", "9b", 0.0224, 0.6722, 0.2154], ["O", "9b", 0.0237, 0.8523, 0.7155], ["O", "9b", 0.1498, 0.4782, 0.2146], ["O", "9b", 0.1499, 0.6717, 0.715], ["O", "9b", 0.1615, 0.0187, 0.8808], ["O", "9b", 0.1615, 0.1452, 0.3816]]}}, "values": {"formation_energy_eV_per_atom": -2.815, "energy_above_hull_meV_per_atom": 0, "cohesive_energy_eV_per_atom": 6.16, "band_gap_eV": 4.01, "density_g_per_cm3": 4.99, "volume_Å3_per_atom": 10.57, "magnetic_order": "none", "formation_energy_with_spin_orbit_eV_per_atom": -2.815, "band_gap_with_spin_orbit_eV": 3.96, "dimensions_of_bonding": 3, "is_polar": true, "nearest_neighbours_Å": {"Nb–O": 1.88, "Ta–O": 1.9, "Li–O": 2.04}, "neighbours": {"Li1, Li2, Li3 and Li4": "6 O at 2.04 to 2.26 Å [LiO₆ octahedron, uneven bonds, angles 74 to 109°]", "Ta": "6 O (3 at 1.90 and 3 at 2.10 Å) [TaO₆ octahedron, uneven bonds, angles 81 to 99°]", "Nb1 and Nb3": "6 O (3 at 1.88 and 3 at 2.13 to 2.14 Å) [NbO₆ octahedron, uneven bonds, angles 80 to 100°]", "Nb2": "6 O at 1.88 to 2.14 Å [NbO₆ octahedron, uneven bonds, angles 80 to 100°]", "O1, O2, O3, O5, O6 and O8": "2 Nb (1 at 1.88 and 1 at 2.13 to 2.14 Å) and 2 Li at 2.04 to 2.25 Å", "O4 and O7": "1 Ta at 1.90 to 2.10 Å, 2 Li at 2.05 to 2.26 Å and 1 Nb at 1.90 to 2.11 Å"}, "shortest_distances_of_other_pairs_Å": {"Li–Ta": 3.0, "Li–Nb": 3.02, "Li–Li": 3.75, "Ta–Nb": 3.75, "Nb–Nb": 3.76}, "lowest_mixture_of_other_formulas": [{"formula": "LiNbO3", "space_group": "R3c", "share_of_atoms": 0.875, "formation_energy_eV_per_atom": -2.797, "structure_is_from": "the Materials Project"}, {"formula": "LiTaO3", "space_group": "R3c", "share_of_atoms": 0.125, "formation_energy_eV_per_atom": -2.946, "structure_is_from": "the Materials Project"}], "energy_above_that_mixture_meV_per_atom": 0}, "notes_on_the_results": {"notes": ["Through its 6 O, each Li shares faces with 0 to 1 Ta and 0 to 1 Nb, edges with 0 to 1 Ta and 2 to 3 Nb, and corners with 6 Li (Li–O–Li 122 to 123°), 0 to 1 Ta and 2 to 3 Nb. Through its 6 O, Ta shares a face with 1 Li, edges with 3 Li, and corners with 3 Li and 6 Nb. Through their 6 O, Nb1 and Nb3 each share a face with 1 Li, edges with 3 Li, and corners with 3 Li and 6 Nb (Nb–O–Nb 138 to 140°). Through its 6 O, Nb2 shares a face with 1 Li, edges with 3 Li, and corners with 3 Li, 2 Ta and 4 Nb (Nb–O–Nb 138 to 140°).", "No moments survive from a start with parallel spins.", "Whether the band gap is direct is left open, since the calculated cell is nearly 4 copies of a smaller one, whose bands it folds together."]}, "run_times": {"relaxation_and_ground_state": ["The learned potential PET-MAD, first guess at the structure, which DFT may not use (40 atoms): 20 s on 4 vCPUs (AMD EPYC).", "r²SCAN single point, 3 runs (40 atoms): from 16 s (3×3×3 k-mesh) to 1.7 min (3×3×3 k-mesh, spin-polarised) on 4 vCPUs, summing to 3.0 min.", "r²SCAN relaxation (40 atoms, 3×3×3 k-mesh, 5 steps): 35 s on 4 vCPUs (Intel Xeon 6975P-C).", "r²SCAN single point with band energies, 2 runs (40 atoms, 3×3×3 k-mesh): 15 s (bands at 26 k-points) and 19 s (bands at 35 k-points) on 16 vCPUs (AMD EPYC).", "r²SCAN+SOC single point with band energies (40 atoms, 3×3×3 k-mesh, bands at 11 k-points): 33 s on 16 vCPUs (AMD EPYC).", "Together these used 33 vCPU-minutes."]}}